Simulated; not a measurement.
{"formula": "Nb2O5", "space_group": "C2/m", "property": "point defect", "of": {"defect": "N on O's site", "site": ["O", "4i", 0.1487, 0, 0.512]}, "method": {"name": "HSE06 supercell at one k-point, with the atoms relaxed from where r²SCAN left them after a search in PBEsol, and corrected for its size, with r²SCAN's changes of energy in a larger supercell of 140 atoms", "program": "VASP 6.6.1, with our DFT code for the band gap and the permittivities, and pydefect 0.10.1 for the correction", "known_error": "Only two deep acceptors' levels were checked, which were 0.06 and 0.13 eV deeper than measured; those tests had no larger supercell and no relaxation in the hybrid."}, "notes": ["In such a compound of Nb, HSE06's gap may be too wide as well as too narrow, and the levels' depths err with it.", "The remaining notes are on the crystal's structure and ground state.", "The gap in r²SCAN is typically 20 to 30% too narrow, by our tests."], "caution": "Some of these results are doubtful; see the notes after them.", "structure": {"cell": {"a": 12.895, "b": 3.824, "c": 3.983, "beta": 90.7}, "sites": [["Nb", "4i", 0.1463, 0, 0.0664], ["O", "2a", 0, 0, 0], ["O", "4i", 0.1487, 0, 0.512], ["O", "4i", 0.3152, 0, 0.996]], "relaxed_in": "r²SCAN", "starting_structure": "a calculated one from the Materials Project"}, "values": {"host_band_gap_eV": 3.81, "stable_charges": [3, 2, -1], "further_charges_may_be_stable": true, "transition_levels": [{"charges": "+3/+2", "above_valence_band_eV": 2.11, "below_conduction_band_eV": 1.7}, {"charges": "+2/-1", "above_valence_band_eV": 2.43, "below_conduction_band_eV": 1.39}]}, "ground_state": {"method": "r²SCAN", "program": "our DFT code", "energy_above_hull_meV_per_atom": 8, "magnetic_order": "none"}, "notes_on_the_results": {"notes": ["Charges from +3 to −1 were calculated, in a supercell of 63 atoms whose images lie 9.5 Å apart. There, at one mean-value k-point, away from Γ, VASP relaxed 86 defect structures with PBEsol, and then, with r²SCAN, the best at each charge that the defect held. A relaxation stops, often at its first step in the second functional, once it is predicted to gain under 4 meV more in the first or 8 meV in the second, and that gain is counted. One that runs out of steps may have up to 50 meV left. The size correction (after Kumagai and Oba) uses a static permittivity of 12 to 27 by axis. Each of three sites of O had its own search through the charges. The numbers here are for the site O2, on which the defect costs least in r²SCAN, to within 0.05 eV, at a charge of +2.", "VASP then relaxed the perfect cell and five of the defect's structures in HSE06, on the same lattice. The perfect cell's atoms moved by up to 0.03 Å, which gained 0.10 eV, and the defect's structures were given the same moves beforehand. The valence-band top is the perfect cell's highest level, moved by r²SCAN's step from its k-point to the true top. The gap of 3.81 eV is HSE06's by our DFT code on r²SCAN's structure, plus the 0.09 eV by which relaxing widened it at the cell's k-point.", "With r²SCAN, VASP also relaxed the states that are stable or nearly so in a larger supercell, of 140 atoms whose images lie 12.9 Å apart, and corrected them likewise. That changed their energies by +0.01 eV at +3, +0.13 eV at +2, +0.09 eV at +1, +0.06 eV at 0 and −0.01 eV at −1. HSE06 wasn't run in that cell, and its energies at those charges are given the same changes. A still larger cell might move a level by up to as much again, either way.", "As the Fermi level rises through the gap, the defect's charge goes from +3 to +2, then −1. (+3/+2) lies 2.11 eV above the valence-band top and 1.70 eV below the conduction-band bottom. (+2/−1) lies 2.43 eV above the valence-band top and 1.39 eV below the conduction-band bottom. It takes more than one electron at once (negative U), and there the charge +1 lies 0.15 eV higher and 0 lies 0.60 eV higher.", "Counting from the valence-band top, the study from r²SCAN's energies, in HSE06's gap of 3.72 eV on r²SCAN's structure, has (+3/+2) at 1.90 eV; (+2/−1) at 2.38 eV.", "At a charge of −1, it has 2 Nb at 1.76 to 2.10 Å, where O had 2 Nb at 1.76 to 2.22 Å. At a charge of +2, with one unpaired electron and 60% of the atoms' spin on one N, it has 1 O at 1.31 Å, where O had 1 Nb at 1.76 Å (of which 1 Nb is now 2.15 Å away), and lies 0.9 Å off the site, and one O atom has moved 1.0 Å towards the defect's site. At a charge of +3, it has 1 O at 1.22 Å, where O had 1 Nb at 1.76 Å (of which 1 Nb is now 2.36 Å away), and lies 1.0 Å off the site, and one O atom has moved 1.1 Å towards the defect's site.", "The defect's own relaxation in HSE06 gained 0.11 eV at +3, 0.06 eV at +2, 0.04 eV at +1, 0.08 eV at 0 and 0.02 eV at −1.", "The levels on the other sites are only for information, and are from r²SCAN's energies in the first supercell, counted from HSE06's valence-band top. On O3 it costs 0.97 eV more in mid-gap, and has (+3/+2) at 1.75 eV; (+2/+1) at 1.80 eV; (+1/−1) at 1.85 eV. On O1 it costs 0.91 eV more in mid-gap, and has (+3/+2) at 1.51 eV; (+2/0) at 1.92 eV; (0/−1) at 1.93 eV.", "No charge more positive than +3 was calculated, though it may reach one, so a level may be missing. Only the nearest neighbours are listed, so longer bonds may be left out. An element's sites are numbered in the order in which the structure lists them.", "The remaining notes are on the crystal's structure and ground state.", "The crystal lies 8 meV per atom above another structure of this formula, a measured one (COD 1528678) in space group C2/c."]}, "run_times": {"this_property": ["Our DFT code, r²SCAN single point (7 atoms, 100 k-points): 2 s on 4 vCPUs (AMD EPYC 9R45).", "Our DFT code, HSE06 single point with band energies (7 atoms, 100 k-points, bands at 3 k-points): 19 s on 16 vCPUs (AMD EPYC).", "Our DFT code, r²SCAN single point with band energies (7 atoms, 192 k-points, bands at 4 k-points): 5 s on 4 vCPUs (Intel Xeon Platinum 8488C).", "Our DFT code, r²SCAN DFPT Γ-point phonons, permittivity and Born charges with their ground state (7 atoms, 100 k-points, further k-points of its own for the field's response): 43 s on 4 vCPUs (Intel Xeon 6975P-C).", "pydefect, finite-size charge corrections, 101 runs: 2 to 3 s each on 4 vCPUs, summing to 3.6 min.", "Its runs, timed or not, include those on the perfect crystal, and the semilocal search for the defect's structures."]}}